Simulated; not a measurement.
{"formula": "Zr2TiPt4Sb4", "space_group": "I-42m", "property": "Mössbauer parameters", "of": {"nucleus": "121Sb"}, "method": {"name": "r²SCAN", "program": "dft", "known_error": "In our tests its isomer shifts missed 16 measured ones by 0.5 mm/s on average, and its quadrupole couplings missed 83 measured ones of various elements, three of them Sb's, by 10% in the median."}, "notes": ["The parameters are for atoms at rest. Velocities are for the γ ray of 37.13 keV. The coupling is eQVzz, for the ground level's tabulated quadrupole moment Q of −543 mb (Stone, IAEA, INDC(NDS)-0833, 2021). A site's number counts its element's sites in the structure's order.", "The isomer shift is against InSb, from the density at the nucleus by a straight line that is fitted to the measured shifts of 16 sites. In our tests that line put InSb itself at +0.47 mm/s, and not at zero. How well it ranks similar crystals hasn't been tested.", "Spin–orbit coupling is left out, which can move the gradients at and beside Pt and Sb. In our tests it moved some heavy elements' by next to nothing, and Bi's in Bi₂Se₃ by over half.", "Where the asymmetry is near 1, the signs and Vzz's axis say little."], "caution": "The crystal's structure or ground state is in some doubt; see the notes after the results.", "structure": {"cell": {"a": 6.315, "c": 12.45}, "sites": [["Zr", "4d", 0, 0.5, 0.25], ["Ti", "2a", 0, 0, 0], ["Pt", "8i", 0.2294, 0.2294, 0.127], ["Sb", "4c", 0, 0.5, 0], ["Sb", "4e", 0, 0, 0.2682]], "relaxed_in": "r²SCAN", "starting_structure": "a calculated one from the Open Quantum Materials Database"}, "values": {"sites": {"Sb1": {"isomer_shift_mm_per_s": 1.76, "quadrupole_coupling_mm_per_s": 2.85, "Vzz_1e21_V_per_m2": -6.5, "asymmetry": 0.28, "Vzz_axis": "along c"}, "Sb2": {"isomer_shift_mm_per_s": 1.62, "quadrupole_coupling_mm_per_s": 4.23, "Vzz_1e21_V_per_m2": -9.65, "asymmetry": 0.81, "Vzz_axis": "at right angles to c"}}, "mean_isomer_shift_mm_per_s": 1.69}, "ground_state": {"method": "r²SCAN", "program": "dft", "energy_above_hull_meV_per_atom": 4, "magnetic_order": "none"}, "notes_on_the_results": {"notes": ["By Löwdin's projections, Sb1's valence shell holds 1.63 s and 3.72 p electrons, of which the p orbital along the axis of Vzz holds 1.25 electrons, and the two across it 1.23 each on average; Sb2's valence shell holds 1.61 s and 3.62 p electrons, of which the p orbital along the axis of Vzz holds 1.27 electrons, and the two across it 1.18 each on average. These counts move charge from anions to cations, so they compare only between sites with like neighbours, and to about 0.03 electron. In our tests an imbalance of under 0.2 electron followed the gradient poorly. In a few test crystals an s electron was worth about −19 mm/s of shift, and a p electron +1.", "The remaining notes are on the crystal's structure and ground state.", "Without spin–orbit coupling, a narrow gap in r²SCAN of a compound of Sb, Te, Hg or Tl can be too wide as well as too narrow."]}, "run_times": {"this_property": ["r²SCAN single point with electric field gradients (11 atoms, 147 k-points): 15 s on 4 vCPUs (AMD EPYC).", "r²SCAN single point (11 atoms, 147 k-points): 38 s on 4 vCPUs (AMD EPYC).", "Together these used 3.5 vCPU-minutes."]}}